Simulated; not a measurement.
{"formula": "GaAl7N8", "space_group": "Cm", "property": "core-level binding energy in X-ray photoemission", "of": {"line": "N 1s"}, "method": {"name": "HSE06 without the valence electrons' spin–orbit coupling, with a core electron taken out of one atom in a supercell of 64 atoms, and the valence electrons relaxed (ΔSCF)", "program": "dft", "known_error": "In our tests without moments, this calculation in HSE06 missed 25 measured lines of B to Ti by 0.45 eV on average, mostly on the low side."}, "notes": ["The hole leaves the supercell charged. The DFT code adds 0.55 eV for its periodic images, with the electrons' permittivity of 4.3 to 4.5 that it gives in r²SCAN.", "Counted from the valence band's top, an energy tells as much of that top as of the atom's charge, and a spectrum that is counted from the Fermi level would lie higher.", "The sites of N are numbered as the structure lists them, and a value without a site is the mean over its atoms.", "The energies are the calculation's own, with no measured line to set their scale. In the supercell, the DFT code's search for a lower state of the electrons was off. Satellites, vibrations and surfaces are left out.", "The remaining notes are on the crystal's structure and ground state.", "The gap in r²SCAN is typically 20 to 30% too narrow, by our tests."], "structure": {"cell": {"a": 10.018, "b": 6.231, "c": 7.364, "beta": 132.88}, "sites": [["Ga", "2a", 0, 0, 0], ["Al", "2a", 0.0854, 0, 0.6667], ["Al", "2a", 0.5012, 0, 0.0005], ["Al", "2a", 0.5827, 0, 0.666], ["Al", "4b", 0.2511, 0.2502, 0.5007], ["Al", "4b", 0.3348, 0.2494, 0.1681], ["N", "2a", 0.3109, 0, 0.0007], ["N", "2a", 0.3929, 0, 0.6667], ["N", "2a", 0.8053, 0, 1], ["N", "2a", 0.8928, 0, 0.6602], ["N", "4b", 0.0613, 0.2506, 0.5007], ["N", "4b", 0.1471, 0.2547, 0.1709]], "relaxed_in": "r²SCAN", "starting_structure": "an ordered model of a disordered alloy, made by putting other elements into a structure from the Materials Project or the Crystallography Open Database and relaxing it with the learned potential PET-OMat"}, "values": {"binding_energy_from_the_valence_band_top_eV": 393.92, "binding_energy_from_the_valence_band_top_by_site_eV": {"N1": 393.94, "N2": 393.93, "N3": 393.95, "N4": 393.92, "N5": 393.91, "N6": 393.91}, "counted_from": "the valence band's top"}, "ground_state": {"method": "r²SCAN", "program": "dft", "energy_above_hull_meV_per_atom": 3, "magnetic_order": "none"}, "notes_on_the_results": {"notes": ["The same calculation in plain r²SCAN gives a mean of 394.96 eV. Part of that difference is the core's own, and alike in all of the element's crystals."]}, "run_times": {"this_property": ["HSE06 single point (16 atoms, 32 k-points): 11 s on 16 vCPUs (AMD EPYC).", "r²SCAN DFPT permittivity and Born charges with their ground state (16 atoms, 63 k-points, further k-points of its own for the field's response): 10 s on 16 vCPUs (AMD EPYC).", "pydefect, image-charge correction: 2 s on 4 vCPUs (AMD EPYC).", "HSE06 ΔSCF core-level binding energy from a ground state and a spin-polarised core-hole run, 6 runs (64 atoms, 8 k-points): 7.4 to 25 min each on 16 vCPUs, summing to 73 min.", "r²SCAN single point (16 atoms, 32 k-points): 6 s on 4 vCPUs (AMD EPYC).", "r²SCAN ΔSCF core-level binding energy from a ground state and a spin-polarised core-hole run, 6 runs (64 atoms, 8 k-points): 40 to 51 s each on 16 vCPUs (AMD EPYC), summing to 4.5 min.", "Together these used 21 vCPU-hours."]}}